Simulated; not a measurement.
{"formula": "MgHg2S3", "space_group": "Cmc2_1", "property": "piezoelectric response", "method": {"name": "r²SCAN+rVV10, from the Berry phases and stresses of strained cells, the Born charges and the vibrations at Γ, at 0 K, with the response to a field in r²SCAN", "program": "dft", "known_error": "In our tests of r²SCAN on three crystals like wurtzite, d₃₃ was 2 to 20% from the measured one, and a soft crystal's coefficients, or those whose electrons' and atoms' parts largely cancel, can be much further off."}, "notes": ["The coefficients are the independent ones of one domain, in Voigt's notation, with x along a and y in the plane of a and b. e is for a held strain, and d for a free crystal.", "The values leave out spin–orbit coupling.", "The remaining notes are on the crystal's structure and ground state.", "Without spin–orbit coupling, a narrow gap in r²SCAN+rVV10 of a compound of Sb, Te, Hg or Tl can be too wide as well as too narrow."], "structure": {"cell": {"a": 12.297, "b": 7.113, "c": 6.719}, "sites": [["Mg", "4a", 0, 0.1656, 0], ["Hg", "8b", 0.1652, 0.3282, 0.4989], ["S", "4a", 0, 0.1514, 0.3625], ["S", "8b", 0.1608, 0.3306, 0.8799]], "relaxed_in": "r²SCAN+rVV10", "starting_structure": "a calculated one from the Alexandria database"}, "values": {"largest_longitudinal_e_C_per_m2": 0.6, "largest_longitudinal_d_pC_per_N": 13.8, "largest_shear_d_pC_per_N": 27.7, "size_of_hydrostatic_d_pC_per_N": 1.8, "largest_longitudinal_g_mV_m_per_N": 98.3, "largest_thickness_coupling_k2_percent": 2.9, "largest_shear_thickness_coupling_k2_percent": 8.2, "largest_clamped_film_e31f_C_per_m2": 0.71, "largest_harvesting_figure_GPa": 3.9, "e_C_per_m2": {"e15": -0.35, "e24": -0.33, "e31": -0.4, "e32": -0.42, "e33": 0.6}, "d_pC_per_N": {"d15": -27.7, "d24": -24.9, "d31": -7.3, "d32": -8.3, "d33": 13.8}, "elastic_constants_GPa": {"C11": 81.6, "C12": 52.4, "C13": 45.6, "C22": 82.1, "C23": 46.9, "C33": 96.0, "C44": 13.3, "C55": 12.5, "C66": 14.4}}, "ground_state": {"method": "r²SCAN+rVV10", "program": "dft", "energy_above_hull_meV_per_atom": 53, "magnetic_order": "none"}, "notes_on_the_results": {"notes": ["The longitudinal e is largest in size along c, at +0.60 C/m². Of that, −0.80 comes from the electrons with the atoms held, and +1.40 from the atoms' shifts.", "A plate's most nearly longitudinal thickness vibration has a coupling k² of up to 2.9%, with the plate's normal along c. Along it, the static permittivity with the cell held is 14.2, and the stiffness against stretching is 96 GPa. A shear thickness vibration's k² is up to 8.2%, with the normal along (x, y, z) = (0.00, 0.52, 0.85). Its motion is along (x, y, z) = (0.00, 0.90, −0.43), with an e of 0.45 C/m² in size and a stiffness at zero field of 18.9 GPa. The static permittivity along that normal is 13.7.", "In a film that its substrate holds in the plane, the transverse coefficient e₃₁,f, which is the charge on its faces for a stretch in the plane, is up to 0.71 C/m² in size, with the film's normal along c. With that normal, e₃₁,f is −0.71 C/m² for a stretch along (x, y, z) = (0.00, 1.00, 0.00), against −0.69 for one across that. Of the −0.71, +0.78 comes from the electrons with the atoms held, and −1.49 from the atoms' shifts, to which the vibration at 217 cm⁻¹ (86% S, by kinetic energy) gives −0.87. The harvesting figure e₃₁,f²/ε is up to 3.9 GPa, with the normal along c, where the film's relative permittivity is 14.6.", "In size, the largest longitudinal d is 13.8 pC/N, along c. The largest voltage coefficient g of a plate with electrodes on its faces, which is d over the free crystal's permittivity, both along its normal, is 98.3 mV m/N, along c. The largest shear coefficient of any cut is 27.7 pC/N in size, with the field along a, and the shear in a plane that contains the field. The hydrostatic coefficient, which is the polarisation that an equal pressure on all sides gives, is 1.8 pC/N in size. For a field along the polar axis, in whichever sense gives the larger result, the least of the three principal strain coefficients is −8.3 pC/N."]}, "run_times": {"this_property": ["r²SCAN+rVV10 finite-difference Γ-point phonons with their ground state (12 atoms, 96 k-points): 2.5 min on 16 vCPUs (AMD EPYC).", "r²SCAN DFPT permittivity and Born charges with their ground state (12 atoms, 96 k-points, 384-point k-mesh for the density and further k-points of its own for the field's response): 2.3 min on 16 vCPUs (AMD EPYC).", "r²SCAN+rVV10 single point with Berry-phase polarisation (12 atoms, 5×5×5 k-mesh): 74 s on 4 vCPUs (AMD EPYC).", "r²SCAN+rVV10 single point with Berry-phase polarisation, 6 runs (12 atoms, 5×5×5 k-mesh): 39 to 53 s each on 16 vCPUs (AMD EPYC), summing to 4.5 min.", "Together these used 2.6 vCPU-hours."]}}